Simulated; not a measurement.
{"material": "amorphous SiO₂/largely crystalline HfO₂ with an oxide layer of 50% La and 50% Na, at 10.9×10¹⁴ cations/cm²", "family": "thinner and thicker dipole layers between amorphous silica and largely crystalline hafnia", "design": {"dopant": "Na", "codopant": "La", "share": 50, "cations": 12}, "added_cations_1e14_per_cm2": {"La": 5.44, "Na": 5.44}, "method": "Learned potentials made this structure. NEP89 quenched the two films, and PET-MAD relaxed them, and then, with every mass set to 25 u, melted the middle of the stack at 5000 K, held it at 3200 K for 4.5 ps, cooled it to 1400 K in 9 ps and then to 100 K, and relaxed it. r²SCAN at 500 eV (PAW, Γ point, dipole correction) then relaxed it for up to 12 steps, towards 0.12 eV/Å. Atoms tagged 0 stayed where the potentials put them, and those tagged 2 moved as one body. The undoped stacks' and crystalline oxides' values were calculated beforehand in the DFT code, with the same PAW files. A threshold shift is the vacuum step of a blank, which is the same stack with a layer of HfO₂, less this stack's. The blank's layer has as many cations as this one. What HSE06 adds to the blank is taken from a blank with eight. No cell was tested for whether bonds still join the silica to the hafnia.", "check_against_measurements": "At this dose the method failed its check. With La, Al and Y, mean shifts from the blank were 0.37 V off, where predicting no shift gives 0.29, though the three came out in the measured order. From the stack with no layer, which wasn't the check's zero, they were 0.20 V off. The measured values were interpolated or scaled from other doses, and the other elements and quantities are unchecked at this one. Measured with La alone, in other stacks: −55 mV for each 10¹⁴/cm² (Suarez-Segovia et al., IEEE Electron Device Letters), and −0.35 V from a cap of unknown dose (Sato et al., VLSI Symposium 2008). No measured shift was compared for Na.", "limits": "There is no silicon channel, gate metal or fixed charge, and the layer was put at the interface by hand. The potentials have no explicit long-range electrostatics. PET-MAD's energies favour large dipoles more than r²SCAN's do, so it probably exaggerates differences between layers. The slab's free faces can set its gap. The melt's height is fixed by an assumed volume for each oxide, which the added thickness mostly repeats.", "note": "This is one small glass. Its step scatters from glass to glass by 0.6 to 1.2 V, depending on the layer, so only the mean of many is a prediction. A state's shares are as the DFT code divides it among the atoms, and another division would give other shares.", "zero_of_the_shifts": "The blank only adds HfO₂ to HfO₂, which should shift nothing, yet its vacuum step lies 0.41 ± 0.05 V from that of the stack with no layer, for an unknown cause. So the zero of these shifts is unsure by about that much, and those from the blank were mostly more negative than the measured ones.", "threshold_shift_of_all_cells_V": {"mean": -1.613, "standard_error": 0.081, "cells": 126, "mean_from_the_stack_with_no_layer": -1.198}, "r2SCAN": {"vacuum_step_hafnia_less_silica_eV": -0.267, "slab_gap_eV": 4.159, "highest_filled_state_shares": {"O": 0.93, "Si": 0.0, "Hf": 0.03, "La": 0.03, "Na": 0.0}, "lowest_empty_state_shares": {"O": 0.63, "Si": 0.13, "Hf": 0.02, "La": 0.12, "Na": 0.09}, "threshold_shift_V": -1.282, "largest_force_left_eV_per_angstrom": 0.176, "dopants": {"La": {"effective_coordination_number": 5.5, "oxygen_bond_angstrom": 2.423, "share_of_its_oxygens_on_Si": 0.32, "share_of_its_oxygens_on_Hf": 0.64}, "Na": {"effective_coordination_number": 4.5, "oxygen_bond_angstrom": 2.41, "share_of_its_oxygens_on_Si": 0.73, "share_of_its_oxygens_on_Hf": 0.27}}, "Si_O_Si_bridges": 43, "oxygens_on_one_Si": 10, "O_O_bonds": 0}, "structure_from_the_learned_potentials": {"cell_angstrom": [10.5, 10.5, 30.0], "elements": "O Si O Si O O O Si O O Si Si O O Si Si O Si O Si O O O O O O Si O O Si Si O Si O O O O O O O O O Si O Si Si Si Si O O O O O O O O Si Si O O O O Si Si O O Si O O O O Si O O Hf O Hf O O O O O O O Hf Hf O Hf O O O O O O O O O O O Hf O Hf O O O Hf Hf O Hf O Hf O O O O Hf O O O O O Hf Hf Hf O Hf O Hf O O O O O Hf Hf O Hf Hf Hf O Hf O Hf O O O O La Na O O Na O La La O O La O Na Na La La O O Na O Na", "tags": "100110101110011100010110001110011100100000011001011110001000101100111110121121111111111222122111222222212111222122212121222111112221211222211122111111111111111111111111", "positions_angstrom": [[6.621, 8.861, 10.79], [8.084, 5.656, 6.535], [2.458, 1.23, 7.732], [0.678, 1.379, 12.008], [4.16, 6.213, 9.878], [4.621, 7.228, 5.44], [2.432, 3.032, 9.779], [8.967, 0.831, 7.12], [3.946, 7.124, 12.426], [8.431, 7.105, 10.365], [2.918, 3.324, 11.285], [7.81, 8.662, 6.737], [7.625, 8.585, 8.37], [0.904, 7.304, 16.66], [3.245, 6.389, 11.22], [7.971, 8.573, 9.941], [8.011, 5.58, 8.164], [2.859, 3.557, 5.702], [8.404, 7.239, 6.208], [9.029, 5.561, 14.456], [5.014, 1.647, 7.178], [1.28, 8.79, 14.576], [9.738, 1.98, 12.038], [6.356, 9.006, 6.105], [0.539, 3.223, 7.9], [4.599, 8.04, 7.904], [5.884, 2.346, 11.034], [8.845, 4.639, 10.423], [10.081, 6.829, 14.272], [5.016, 5.669, 5.854], [3.93, 6.607, 8.33], [8.972, 4.745, 13.012], [1.266, 7.378, 9.184], [2.718, 4.883, 11.657], [9.648, 1.973, 6.171], [4.716, 5.544, 7.432], [0.894, 0.589, 10.556], [10.43, 6.488, 8.888], [6.643, 5.344, 5.77], [5.637, 10.237, 8.694], [2.336, 6.854, 8.088], [2.965, 3.714, 7.314], [6.07, 1.26, 8.325], [7.142, 3.097, 11.744], [0.999, 7.24, 15.046], [10.417, 3.417, 6.381], [4.815, 8.59, 6.374], [1.603, 10.406, 14.616], [9.85, 0.458, 8.414], [9.204, 9.547, 10.377], [6.75, 5.696, 11.959], [1.871, 2.523, 12.217], [1.848, 7.145, 10.695], [3.967, 4.629, 5.108], [7.546, 1.38, 7.678], [0.984, 8.976, 8.98], [5.408, 9.944, 10.37], [3.644, 0.997, 6.59], [3.87, 9.921, 6.159], [9.304, 4.615, 6.151], [4.458, 2.915, 11.521], [1.226, 3.705, 5.399], [8.98, 5.927, 9.422], [7.876, 4.602, 11.816], [8.76, 9.914, 6.332], [3.258, 1.998, 5.343], [0.035, 10.116, 9.608], [6.837, 9.329, 14.325], [6.037, 2.456, 9.422], [9.79, 4.549, 15.443], [1.023, 0.269, 13.129], [2.073, 2.758, 8.266], [8.113, 1.27, 15.651], [3.194, 9.055, 23.071], [7.066, 10.182, 16.064], [4.793, 10.337, 20.753], [1.441, 7.941, 23.356], [1.405, 5.157, 21.036], [1.476, 10.344, 20.902], [3.203, 2.158, 19.152], [8.424, 5.163, 21.049], [8.479, 2.358, 21.249], [10.181, 4.807, 19.338], [6.703, 2.24, 19.285], [3.202, 0.98, 20.795], [3.036, 6.362, 20.763], [2.769, 10.021, 18.496], [10.192, 0.028, 24.459], [8.441, 4.125, 24.885], [4.94, 4.125, 24.892], [3.389, 4.76, 19.566], [8.443, 1.32, 24.834], [1.444, 9.379, 24.883], [2.768, 7.376, 19.047], [1.552, 3.696, 17.514], [1.42, 2.389, 21.182], [10.191, 9.055, 23.07], [8.44, 9.377, 24.885], [4.941, 6.568, 24.835], [3.193, 5.275, 24.461], [10.189, 1.278, 22.874], [3.194, 0.024, 24.462], [1.439, 6.569, 24.828], [8.514, 10.356, 20.892], [1.438, 1.321, 24.831], [10.177, 0.984, 20.703], [10.172, 6.265, 20.782], [3.163, 0.177, 14.761], [6.692, 0.026, 24.461], [3.194, 3.805, 23.07], [8.44, 2.69, 23.359], [8.245, 9.065, 17.195], [6.688, 3.806, 23.072], [3.193, 1.278, 22.879], [4.942, 9.376, 24.888], [1.397, 3.662, 19.534], [6.686, 6.529, 22.879], [8.433, 7.718, 21.191], [6.689, 9.057, 23.069], [8.228, 4.008, 17.682], [10.191, 6.528, 22.875], [8.44, 7.941, 23.359], [6.69, 5.274, 24.463], [1.355, 8.9, 19.465], [4.867, 2.434, 21.218], [8.479, 8.933, 19.276], [4.931, 7.246, 21.043], [6.83, 6.439, 20.747], [1.444, 4.127, 24.885], [3.193, 6.528, 22.877], [4.945, 1.319, 24.837], [4.823, 3.826, 17.311], [8.443, 6.566, 24.829], [4.936, 3.378, 19.263], [8.359, 3.66, 19.652], [10.193, 3.803, 23.07], [4.942, 7.938, 23.36], [1.443, 2.69, 23.358], [10.193, 5.275, 24.458], [10.103, 2.332, 19.175], [6.652, 0.837, 20.726], [6.759, 9.966, 19.235], [4.941, 2.688, 23.362], [6.69, 1.28, 22.877], [1.438, 7.708, 21.226], [4.809, 6.943, 16.984], [7.556, 6.087, 14.875], [9.806, 2.556, 16.634], [1.045, 4.646, 13.366], [10.242, 10.105, 18.997], [0.887, 0.709, 15.835], [2.63, 9.078, 12.356], [6.335, 4.811, 19.631], [6.572, 5.545, 17.068], [6.122, 7.501, 13.195], [7.125, 7.274, 18.943], [10.201, 7.569, 19.23], [2.851, 5.731, 17.016], [6.022, 0.749, 11.267], [9.16, 2.461, 9.903], [8.03, 1.14, 13.249], [4.877, 8.766, 18.597], [3.306, 1.208, 16.853], [2.135, 6.147, 14.734], [5.259, 10.469, 16.899], [9.878, 5.943, 17.457], [3.984, 9.544, 10.778], [10.351, 9.37, 16.68]]}, "structure_after_r2SCAN": {"cell_angstrom": [10.5, 10.5, 30.0], "elements": "O Si O Si O O O Si O O Si Si O O Si Si O Si O Si O O O O O O Si O O Si Si O Si O O O O O O O O O Si O Si Si Si Si O O O O O O O O Si Si O O O O Si Si O O Si O O O O Si O O Hf O Hf O O O O O O O Hf Hf O Hf O O O O O O O O O O O Hf O Hf O O O Hf Hf O Hf O Hf O O O O Hf O O O O O Hf Hf Hf O Hf O Hf O O O O O Hf Hf O Hf Hf Hf O Hf O Hf O O O O La Na O O Na O La La O O La O Na Na La La O O Na O Na", "tags": "100110101110011100010110001110011100100000011001011110001000101100111110121121111111111222122111222222212111222122212121222111112221211222211122111111111111111111111111", "positions_angstrom": [[6.575, 8.81, 10.764], [8.084, 5.656, 6.535], [2.458, 1.23, 7.732], [0.677, 1.167, 12.123], [4.088, 6.14, 9.874], [4.621, 7.228, 5.44], [2.429, 2.926, 9.794], [8.967, 0.831, 7.12], [3.808, 6.936, 12.454], [8.42, 7.06, 10.364], [2.891, 3.179, 11.316], [7.81, 8.662, 6.737], [7.625, 8.585, 8.37], [0.766, 6.996, 16.794], [3.133, 6.248, 11.204], [7.927, 8.52, 9.949], [8.011, 5.58, 8.164], [2.859, 3.557, 5.702], [8.404, 7.239, 6.208], [8.75, 5.134, 14.506], [5.014, 1.647, 7.178], [0.903, 8.295, 14.484], [9.799, 1.838, 12.475], [6.356, 9.006, 6.105], [0.539, 3.223, 7.9], [4.599, 8.04, 7.904], [5.864, 2.275, 11.043], [8.85, 4.577, 10.379], [9.586, 6.529, 14.726], [5.016, 5.669, 5.854], [3.93, 6.607, 8.33], [8.898, 4.705, 12.922], [1.262, 7.37, 9.18], [2.608, 4.735, 11.634], [9.648, 1.973, 6.171], [4.716, 5.544, 7.432], [0.718, 0.657, 10.548], [10.43, 6.488, 8.888], [6.643, 5.344, 5.77], [5.637, 10.237, 8.694], [2.336, 6.854, 8.088], [2.965, 3.714, 7.314], [6.07, 1.26, 8.325], [7.169, 3.01, 11.674], [0.659, 6.832, 15.176], [10.417, 3.417, 6.381], [4.815, 8.59, 6.374], [1.416, 9.84, 14.493], [9.85, 0.458, 8.414], [9.164, 9.51, 10.373], [6.656, 5.592, 11.833], [1.924, 2.276, 12.262], [1.79, 7.067, 10.686], [3.967, 4.629, 5.108], [7.546, 1.38, 7.678], [0.984, 8.976, 8.98], [5.381, 9.886, 10.341], [3.644, 0.997, 6.59], [3.87, 9.921, 6.159], [9.304, 4.615, 6.151], [4.451, 2.852, 11.578], [1.226, 3.705, 5.399], [8.99, 5.899, 9.416], [7.817, 4.543, 11.724], [8.76, 9.914, 6.332], [3.258, 1.998, 5.343], [-0.011, 10.084, 9.599], [6.665, 8.83, 14.44], [5.976, 2.429, 9.434], [9.54, 4.014, 15.333], [0.991, -0.164, 12.981], [2.073, 2.758, 8.266], [8.138, 0.312, 15.897], [2.81, 7.969, 22.878], [6.854, 9.405, 16.318], [4.524, 9.342, 20.507], [1.058, 6.855, 23.164], [1.048, 4.132, 20.867], [1.045, 9.285, 20.763], [2.812, 1.251, 19.024], [8.066, 4.15, 20.799], [8.102, 1.332, 21.037], [9.888, 3.887, 19.045], [6.363, 1.344, 19.096], [2.797, -0.128, 20.526], [2.673, 5.396, 20.6], [2.483, 9.186, 18.623], [9.809, -1.058, 24.267], [8.057, 3.039, 24.693], [4.556, 3.039, 24.7], [3.055, 3.83, 19.405], [8.06, 0.233, 24.642], [1.061, 8.293, 24.691], [2.466, 6.442, 18.881], [1.325, 2.803, 17.337], [1.051, 1.334, 20.98], [9.808, 7.969, 22.878], [8.057, 8.291, 24.693], [4.558, 5.482, 24.643], [2.81, 4.189, 24.269], [9.806, 0.192, 22.682], [2.81, -1.062, 24.27], [1.055, 5.483, 24.636], [8.113, 9.328, 20.729], [1.054, 0.235, 24.639], [9.805, -0.029, 20.517], [9.814, 5.247, 20.583], [2.996, -0.516, 14.583], [6.309, -1.06, 24.269], [2.811, 2.719, 22.878], [8.057, 1.604, 23.167], [8.002, 7.959, 17.044], [6.304, 2.72, 22.879], [2.81, 0.192, 22.687], [4.559, 8.29, 24.696], [1.087, 2.685, 19.391], [6.303, 5.443, 22.687], [8.054, 6.686, 21.014], [6.306, 7.971, 22.877], [7.855, 3.134, 17.49], [9.808, 5.441, 22.683], [8.057, 6.854, 23.167], [6.307, 4.188, 24.271], [0.975, 7.912, 19.219], [4.526, 1.393, 21.018], [8.117, 7.944, 19.131], [4.552, 6.262, 20.913], [6.443, 5.453, 20.582], [1.061, 3.041, 24.693], [2.81, 5.442, 22.685], [4.562, 0.233, 24.645], [4.456, 2.75, 17.166], [8.06, 5.48, 24.637], [4.574, 2.419, 19.173], [8.04, 2.665, 19.43], [9.81, 2.717, 22.878], [4.558, 6.852, 23.168], [1.06, 1.603, 23.165], [9.809, 4.189, 24.266], [9.769, 1.402, 18.995], [6.32, -0.11, 20.502], [6.531, 9.195, 18.798], [4.558, 1.602, 23.17], [6.307, 0.194, 22.685], [1.052, 6.677, 21.009], [4.429, 6.055, 16.715], [7.19, 5.364, 14.872], [9.669, 1.986, 16.482], [0.633, 4.087, 13.302], [9.859, 9.161, 18.83], [0.764, 0.194, 15.7], [2.934, 9.023, 12.425], [5.918, 3.891, 19.434], [6.148, 4.589, 16.976], [5.868, 6.975, 13.516], [6.645, 6.392, 18.812], [9.796, 6.609, 19.099], [2.448, 4.964, 16.92], [5.976, 0.679, 11.272], [9.161, 2.281, 10.261], [8.024, 0.236, 13.462], [4.525, 7.9, 18.442], [3.132, 0.6, 16.687], [1.608, 5.604, 14.762], [4.888, 9.654, 16.795], [9.466, 5.445, 17.276], [3.926, 9.502, 10.649], [9.893, 9.041, 16.52]]}, "run_times": ["melt and quench of 2 cells with the learned potential PET-MAD, 64 runs (168 atoms): 3,001 to 10,819 s each on 4 vCPUs (AMD EPYC, Intel Xeon).", "r²SCAN relaxation, 126 runs (168 atoms): 140 to 1,086 s each on 16 vCPUs (AMD EPYC, Intel Xeon).", "HSE06 single point, 4 runs (168 atoms): 629 to 934 s each on 16 vCPUs (AMD EPYC, Intel Xeon)."]}